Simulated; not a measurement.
{"formula": "UOAt", "space_group": "P4/nmm", "property": "band gap", "method": {"name": "HSE06, without phonons or spin–orbit coupling", "program": "dft", "known_error": "We have no test on such magnets, and in our tests on four magnetic dioxides of actinides HSE06 missed the measured gap by 0.3 eV on average."}, "notes": ["The least direct gap is taken within one spin.", "HSE06's band edges were sought on its k-mesh, at points where the ground state's bands lie at or near their edges, and where its own levels pointed to a narrower gap. So a place that symmetry doesn't fix is usually taken from those bands, and is only rough.", "Spin–orbit coupling, which is left out, splits a partly filled f shell, and may change this gap markedly.", "Coordinates of k are in the reciprocal axes of the conventional cell.", "The remaining notes are on the crystal's structure and ground state.", "Nearly all the compounds of At from which the hull is built are copies of like elements' compounds, so a missing competing phase is likelier than usual.", "Spin–orbit coupling, left out unless a result names it, is strong in At. In our r²SCAN tests it raised four astatides' formation energies by 0.2 eV per At atom, lowered KAtF₄'s by as much, and narrowed the astatides' gaps by up to 0.9 eV.", "A partly filled 5f shell has several states in r²SCAN, and a calculation can end in one that is up to 0.1 eV per atom above the lowest, with another gap and another ranking of the magnetic orders.", "The ground state's moments on uranium are the spins alone, without the orbital moments that spin–orbit coupling brings. The real moments on uranium, and their order, may be quite different, or they may vanish.", "r²SCAN puts the filled 5f levels of uranium too high and the empty ones too low, so the real gap may be much wider than r²SCAN's.", "r²SCAN+rVV10 can choose the wrong magnetic order, or give one to a crystal that really has none."], "caution": "The crystal's structure or ground state is in some doubt; see the notes after the results.", "structure": {"origin_choice": 2, "cell": {"a": 4.071, "c": 9.523}, "sites": [["U", "2c", 0.25, 0.25, 0.1271], ["O", "2a", 0.75, 0.25, 0], ["At", "2c", 0.25, 0.25, 0.6697]], "relaxed_in": "r²SCAN+rVV10", "starting_structure": "a guess, made by putting other elements into another crystal's structure, with its cell estimated from like compounds, by learned potentials and a fit to DFT's volumes"}, "values": {"band_gap_eV": 1.43, "gap_type": "indirect", "valence_top_at": "M", "conduction_bottom_at": "Γ", "least_direct_gap_eV": 1.65, "least_direct_gap_at": "near k = (0.4, 0.4, 0)", "band_gap_with_spin_orbit_eV": null}, "ground_state": {"method": "r²SCAN+rVV10", "program": "dft", "energy_above_hull_meV_per_atom": 0, "band_gap_eV": 0.64, "band_gap_with_spin_orbit_eV": 0.51, "magnetic_order": "ferromagnetic", "kind_of_order_is_decided_in_this_method": false}, "notes_on_the_results": {"notes": ["Both edges belong to the majority spin.", "HSE06 with spin–orbit coupling isn't set up here for magnets. The change that the coupling makes in r²SCAN+rVV10 would leave a gap of 1.30 eV, but what it does to this partly filled shell there needn't hold in HSE06.", "The remaining notes are on the crystal's structure and ground state.", "The magnetic order is undecided, since an order that lay near or below parallel spins in rougher runs has no final run on this structure.", "A distortion to a lower symmetry strains the crystal by up to 0.3% and shifts atoms by up to 0.03 Å, which is averaged out in the structure that is given."]}, "run_times": {"this_property": ["HSE06 single point with band energies, 2 runs (6 atoms, 75 k-points, bands at 9 k-points, spin-polarised): 7.5 to 10 min each on 16 vCPUs (Intel Xeon).", "PBEsol+U single point, 2 runs (6 atoms, 18 k-points, spin-polarised): 29 s to 2.6 min each on 4 vCPUs (Intel Xeon).", "PBEsol+U search for the lowest filling of the orbitals (6 atoms, 18 k-points, spin-polarised, light settings): 2.8 min on 4 vCPUs (Intel Xeon).", "Together these used 5.2 vCPU-hours."]}}